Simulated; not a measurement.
{"formula": "ZrS2", "space_group": "P-3m1", "property": "a calculation that gave no result", "of": {"calculation": "a search for hops in a learned potential", "settings": {"ion": "S", "by": "vacancy"}}, "method": {"name": "a search for hops in a learned potential, for the crystal as relaxed in r²SCAN+rVV10", "program": "UPET 0.3.1, and the DFT code"}, "notes": ["The remaining notes are on the crystal's structure and ground state.", "The gap in r²SCAN+rVV10 is typically 20 to 30% too narrow, by our tests."], "structure": {"cell": {"a": 3.674, "c": 5.86}, "sites": [["Zr", "1a", 0, 0, 0], ["S", "2d", "1/3", "2/3", 0.2462]], "relaxed_in": "r²SCAN+rVV10", "starting_structure": "a calculated one from the Materials Project"}, "ground_state": {"method": "r²SCAN+rVV10", "program": "dft", "energy_above_hull_meV_per_atom": 0, "magnetic_order": "none"}, "notes_on_the_results": {"notes": ["No barrier is given for S by vacancies in all three directions, since the search in the learned potential failed to reach the saddle of a hop that may decide the barrier, and a second search, in PET-OMat, gave no sound path either. So DFT had no sound path to calculate. The search ran in the learned potential PET-MAD, in a supercell of 54 atoms that repeats every 11.0 Å, with the crystal's lattice held. The vacancy and its saddles were then relaxed again in a cell of 324 atoms (19.1 Å), whose energies are given. The potential has no notion of charge. Energies are counted from the vacancy's lowest form. The lowest hops are one of 3.67 Å along a, with its saddle at 1.35 eV; one of 3.58 Å, at 1.36 eV; one of 5.13 Å, at 3.53 eV (4.43 in the smaller cell); one of 5.18 Å, at 3.56 eV (2.74 in the smaller cell). Of 5 candidate hops, 4 were followed to a saddle. As the potential relaxes them, without DFT, the hops that it followed to a saddle cross the crystal in all three directions at 3.56 eV, which is at best an upper limit. That figure doesn't count as a value. Halfway along, and roughly relaxed by the potential in the smaller cell, one hop whose saddle wasn't reached lies at 2.54 eV. The search broke down there, so that is no result. Every barrier, place, length and energy here, but the perfect crystal's, comes from structures that the learned potential relaxed and DFT didn't. Fixed settings of the search for hops, unless a run says otherwise: BFGS relaxes the defect's forms to 0.015 eV/Å or for 150 steps, whichever comes first. A band starts with 5 to 9 images between its ends, and has springs of 1 eV/Å² and the improved tangent. FIRE moves it to 0.3 eV/Å or for 25 steps, and then, with its top image climbing and looser limits for the others, to 0.04 eV/Å or for 80 steps. A band that passes a resting place is split there. A top image that hasn't settled is then moved on its own, by BFGS. A hop is given up if its ends relax to other places, if over 0.12 eV/Å is left on its top image, or if an atom jumps over 2.2 Å between images. In a larger cell BFGS relaxes each form and saddle to 0.01 eV/Å or for 110 steps, with a saddle kept from moving along its band. Any band still running 120 minutes into the search is stopped, and so is any relaxation at 180 minutes. In the supercell the potential has 1.61 eV for the saddle that limits its own easiest path, and on the same structures, with no atom moved, a second potential, PET-OMat, has 1.51 eV."]}, "run_times": {"this_calculation": ["The learned potential PET-MAD, relaxations and nudged elastic bands for a vacancy's hops (53 atoms, at least 4 paths, minima and saddles relaxed again with 323 atoms): 5.8 min on 16 vCPUs (Intel Xeon).", "The learned potential PET-OMat, relaxations and nudged elastic bands for a vacancy's hops (53 atoms, at least 3 paths, minima and saddles relaxed again with 323 atoms): 3.5 min on 16 vCPUs (Intel Xeon).", "Together these used 2.5 vCPU-hours."]}}